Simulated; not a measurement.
{"reaction": "Ge(SiMe3)Cl3 → GeCl3 + SiMe3", "what": "Loss of SiMe3 from trichloro(trimethylsilyl)germane as a radical, in the gas", "ligands": {"SiMe3": "trimethylsilyl"}, "about": "Each species is calculated as one uncharged molecule in vacuum, in its lowest form found, whatever its form in a real solid, liquid or vapour. Molecules are chosen to fill series, and some have never been made.", "series": ["Loss of SiMe3 from M(SiMe3)Cl3 as a radical, in the gas", "Loss of X from GeCl3X as a radical, in the gas", "Loss of SiMe3 from Ge(SiMe3)Z3 as a radical, in the gas"], "method": {"program": "The DFT code, in Gaussian basis sets, with all electrons and scalar relativity (X2C).", "structures": "Shapes, conformers and spins were searched with the learned potential OrbMol-v2. The lowest few of each spin were then relaxed in PBE0-D3(BJ), which also gave the harmonic vibrations. That used x2c-TZVPPall on C and H, and the energies' basis on other atoms.", "energies": "Single points on those structures, each with a search for lower electronic states, in x2c-TZVPPall (quadruple zeta from K on) with added diffuse functions, and with no counterpoise correction. Open shells are unrestricted, and so is a singlet where that lowers it. Each species has the spin that is lowest in ωB97M-V, which is the main method. ωB97M(2) is a double hybrid.", "CCSD(T)": "On restricted Hartree–Fock orbitals, in x2c-TZVPPall, plus MP2's change on going to x2c-QZVPPall with added diffuse functions. Hf to Hg instead have cc-pwCVTZ-PP and cc-pwCVQZ-PP, with core potentials. The valence is correlated, with any shells just under it, and the rest is frozen. It isn't extrapolated to a complete basis.", "thermal_terms": "An ideal gas at 1 bar, of rigid rotors with PBE0-D3(BJ)'s unscaled harmonic vibrations. The entropy of modes under about 100 cm⁻¹ is damped by Grimme's formula. Only one conformer counts, so entropies and free energies of floppy molecules are rough. All the methods share these terms, and the spin–orbit shift.", "charges_and_bond_orders": "Intrinsic charges and spin populations come from the DFT code's own form of intrinsic atomic orbitals, and bond orders are Wiberg–Mayer indices in similar orbitals.", "spin_orbit_coupling": "Only degenerate radicals' first-order lowering is counted, from their PBE0 orbitals, or for a free atom from the DFT code's built-in PBE atom."}, "check_against_measurements": "On 36 measured main-group bond enthalpies (nearly all to H, halogens or alkyls, and none of them to Ga or In), ωB97M-V is off by a mean of 10 kJ/mol (3.1%), and passes the marks that were set beforehand. Its changes between like molecules are 18% off, and 40 of the 40 clear ones have the right sign. The other methods' mean errors are PBE0-D3(BJ) 4.7% on 39, r²SCAN-D4 5.4% on 39, ωB97M(2) 3.3%, CCSD(T) 3.3% on 38. Cases that the two ωB97M functionals were probably fitted to don't count for those.", "check_of_the_search": "Of 139 random reactions that were searched again, with 2.5 times the effort and other random starts, 0 of 263 species and 2 of 32 saddles came out over 4 kJ/mol lower. The largest fall in a barrier was 41 kJ/mol (13%). The reaction enthalpies moved by a mean of 0.1 kJ/mol (0.04%). That leaves out 1 whose repeat hadn't ended.", "products_less_reactants": {"enthalpy_at_298_K_kJ_per_mol": {"ωB97M-V": 332.4, "PBE0-D3(BJ)": 319.7, "r²SCAN-D4": 306.2, "ωB97M(2)": 337.4, "CCSD(T)": 336.9}, "agreement": "The 5 values agree on its sign. They span 31 kJ/mol, or 9% of ωB97M-V's.", "its_parts_kJ_per_mol": {"ωB97M-V electronic energy": 340.2, "spin–orbit shift": 0.0, "PBE0-D3(BJ) zero-point energy": -7.1, "heating to 298 K": -0.8}, "PBE0-D3(BJ)_entropy_at_298_K_J_per_mol_K": 183, "ωB97M-V_Gibbs_energy_at_1_bar_kJ_per_mol": {"298 K": 278, "500 K": 238, "700 K": 199}, "D3(BJ)_dispersion's_part_of_PBE0's_value_kJ_per_mol": 18.1}, "the_broken_bond_in_PBE0-D3(BJ)": {"ligand": "SiMe3", "distances_Å": {"Ge–Si": 2.392}, "bond_order": 0.8, "relaxed_force_constant_N_per_m": 148, "ligand's_intrinsic_charge_e": 0.22, "ligand's_Bader_charge_e": 0.62, "electronic_energy_to_part_the_unrelaxed_fragments_kJ_per_mol": 333, "their_relaxation_afterwards_kJ_per_mol": {"the rest": -2, "the ligand": -4}}, "ceilings_on_the_rate": {"method": "A rough ceiling, as no path was searched: the equilibrium constant, times the rate at which the two products would rejoin if every collision of hard spheres 5 Å across did so, and at most kT/h. A barrier to rejoining, a change of spin or the need to line up makes the real rate lower, perhaps by powers of ten. It's the forward rate alone, in the high-pressure limit, so a small molecule at a reactor's pressure can be far slower, and a surface far faster. The rates aren't checked against measurements, and an error of 10 kJ/mol changes one 8-fold at 300 °C. The methods share their entropies, whose error can be tenfold too, and isn't in the spread.", "200 °C": {"log10_of_the_rate_per_s": {"ωB97M-V": -17.2, "PBE0-D3(BJ)": -15.8, "r²SCAN-D4": -14.3, "ωB97M(2)": -17.7, "CCSD(T)": -17.7}, "spread_across_methods_in_powers_of_ten": 3.5, "in_ωB97M-V": {"set_by": "the products' parting", "ΔH_kJ_per_mol": 330, "log10_of_the_prefactor_of_exp(−ΔH/RT)_per_s": 19.3}}, "300 °C": {"log10_of_the_rate_per_s": {"ωB97M-V": -10.7, "PBE0-D3(BJ)": -9.6, "r²SCAN-D4": -8.4, "ωB97M(2)": -11.2, "CCSD(T)": -11.2}, "spread_across_methods_in_powers_of_ten": 2.9, "in_ωB97M-V": {"set_by": "the products' parting", "ΔH_kJ_per_mol": 329, "log10_of_the_prefactor_of_exp(−ΔH/RT)_per_s": 19.2}}, "400 °C": {"log10_of_the_rate_per_s": {"ωB97M-V": -6.2, "PBE0-D3(BJ)": -5.3, "r²SCAN-D4": -4.2, "ωB97M(2)": -6.6, "CCSD(T)": -6.6}, "spread_across_methods_in_powers_of_ten": 2.4, "in_ωB97M-V": {"set_by": "the products' parting", "ΔH_kJ_per_mol": 327, "log10_of_the_prefactor_of_exp(−ΔH/RT)_per_s": 19.1}}}, "species": [{"species": "Ge(SiMe3)Cl3", "name": "trichloro(trimethylsilyl)germane", "formula": "C3H9Cl3GeSi", "spin": "singlet", "starts_relaxed": {"by the learned potential": 16, "by DFT, until clearly higher": 2}, "in_PBE0-D3(BJ)": {"bonds_to_the_centre": [{"ligand": "SiMe3", "count": 1, "distances_Å": {"Ge–Si": 2.392}, "bond_order": 0.8, "relaxed_force_constant_N_per_m": 148, "ligand's_intrinsic_charge_e": 0.22}, {"ligand": "Cl", "count": 3, "distances_Å": {"Ge–Cl": 2.156}, "bond_order": 0.87, "relaxed_force_constant_N_per_m": 226, "ligand's_intrinsic_charge_e": -0.32}], "angles_degrees": {"Cl–Ge–Cl": [106], "Cl–Ge–Si": [113]}, "centre's_charge_e": {"intrinsic": 0.73, "Bader": 1.06}, "dipole_moment_D": 4.96, "highest_filled_level_eV": -8.04, "orbital_gap_eV": 6.88, "zero_point_energy_kJ_per_mol": 304.3, "entropy_at_298_K_J_per_mol_K": 490, "strongest_harmonic_infrared_bands_[cm⁻¹,km/mol]": [[411, 155], [421, 33], [864, 210], [872, 120], [1277, 70]], "atoms_Å": "Ge 0.000 0.000 0.000; C 3.039 -0.576 1.409; Si 2.289 -0.627 -0.296; C 3.009 0.645 -1.452; C 2.243 -2.341 -1.027; H 4.095 -0.856 1.363; H 2.533 -1.271 2.081; H 2.971 0.425 1.838; H 4.064 0.427 -1.640; H 2.940 1.647 -1.025; H 2.486 0.644 -2.410; H 1.735 -3.038 -0.358; H 1.722 -2.344 -1.986; H 3.260 -2.706 -1.191; Cl -1.098 0.059 -1.854; Cl -0.226 1.957 0.877; Cl -1.082 -1.352 1.285"}}, {"species": "GeCl3", "name": "germanium trichloride", "formula": "Cl3Ge", "spin": "doublet", "⟨S²⟩_in_ωB97M-V": 0.754, "starts_relaxed": {"by the learned potential": 16, "by DFT, until clearly higher": 3}, "in_PBE0-D3(BJ)": {"bonds_to_the_centre": [{"ligand": "Cl", "count": 3, "distances_Å": {"Ge–Cl": 2.149}, "bond_order": 0.96, "relaxed_force_constant_N_per_m": 230, "ligand's_intrinsic_charge_e": -0.26}], "angles_degrees": {"Cl–Ge–Cl": [109]}, "centre's_charge_e": {"intrinsic": 0.78, "Bader": 1.49}, "centre's_intrinsic_spin_population": 0.59, "dipole_moment_D": 1.15, "highest_filled_level_eV": -7.64, "orbital_gap_eV": 2.95, "zero_point_energy_kJ_per_mol": 9.8, "entropy_at_298_K_J_per_mol_K": 336, "strongest_harmonic_infrared_bands_[cm⁻¹,km/mol]": [[128, 3], [162, 4], [379, 9], [418, 183]], "atoms_Å": "Ge 0.000 0.000 0.000; Cl 1.586 -1.138 -0.899; Cl 0.638 2.044 0.179; Cl -0.378 -0.783 1.965"}}, {"species": "SiMe3", "name": "trimethylsilyl radical", "formula": "C3H9Si", "smiles": "C[Si](C)C", "spin": "doublet", "⟨S²⟩_in_ωB97M-V": 0.751}], "run_times": ["search over shapes, conformers and spins, with the learned potential OrbMol-v2, 3 runs (4 to 17 atoms): 15 to 52 s each on 4 vCPUs (AMD EPYC).", "PBE0-D3(BJ) relaxations and vibrations, in the DFT code (17 atoms): 208 s on 8 vCPUs (AMD EPYC).", "single points in four functionals, with PBE0's charges and bond orders, in the DFT code (17 atoms): 134 s on 8 vCPUs (AMD EPYC).", "PBE0-D3(BJ) relaxations and vibrations, in the DFT code, 2 runs (4 to 13 atoms): 36 to 241 s each on 4 vCPUs (AMD EPYC).", "single points in four functionals, with PBE0's charges and bond orders, in the DFT code, 2 runs (4 to 13 atoms): 38 to 41 s each on 4 vCPUs (AMD EPYC).", "CCSD(T) in a triple-zeta basis, and MP2 in a quadruple-zeta one, in the DFT code, 2 runs (13 to 17 atoms): 49 to 481 s each on 16 vCPUs (AMD EPYC).", "CCSD(T) in a triple-zeta basis, and MP2 in a quadruple-zeta one, in the DFT code (4 atoms): 48 s on 8 vCPUs (AMD EPYC).", "PBE0-D3(BJ) single points of the two unrelaxed fragments, in the DFT code (4 atoms): 5 s on 4 vCPUs (AMD EPYC)."]}